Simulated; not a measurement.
{"formula": "GdNi2Hg", "space_group": "Pmma", "property": "electric field gradients and quadrupole couplings", "method": {"name": "r²SCAN", "program": "our DFT code", "known_error": "These runs use our DFT code's usual PAW data, as the ground state did."}, "notes": ["The gradients are for atoms at rest. Vzz is the tensor's principal value of largest size. A coupling is the size of eQVzz/h, for the isotope's tabulated quadrupole moment Q (Stone, IAEA, INDC(NDS)-0833, 2021). A site's number counts its element's sites in the structure's order.", "Spin–orbit coupling is left out, which can move the gradients at and beside Gd and Hg. In our tests it moved some heavy elements' by next to nothing, and Bi's in Bi₂Se₃ by over half.", "The gradient at Gd is less sure than the known error says: in our tests on three metals, Gd's was 0.4 to 1.6 times the measured one.", "We haven't compared a gradient at Hg with measurement, so the known error doesn't cover it.", "The gradients are those of the magnetic state, whose order, uneven filling of the orbitals or slight distortion can give a site a gradient or an asymmetry that the structure's symmetry forbids. Where it makes a site's atoms differ, the largest is given. An NQR line leaves out the hyperfine field of that order, which would split it.", "The remaining notes are on the crystal's structure and ground state.", "r²SCAN can choose the wrong magnetic order in a metal."], "caution": "Some of these results are doubtful; see the notes after them.", "structure": {"cell": {"a": 4.98, "b": 3.991, "c": 7.027}, "sites": [["Gd", "2e", 0.25, 0, 0.2792], ["Ni", "2b", 0, 0.5, 0], ["Ni", "2e", 0.25, 0, 0.9033], ["Hg", "2f", 0.25, 0.5, 0.6465]], "relaxed_in": "r²SCAN", "starting_structure": "a calculated one, made by putting other elements into a structure from the Materials Project or the Crystallography Open Database and relaxing it with the learned potential PET-OMat"}, "values": {"sites": {"Gd": {"Vzz_1e21_V_per_m2": 4.9, "asymmetry": 0.29, "isotope": "155Gd", "quadrupole_coupling_size_MHz": 151, "highest_NQR_line_MHz": 76.3}, "Ni1": {"Vzz_1e21_V_per_m2": -1.52, "asymmetry": 0.86, "isotope": "61Ni", "quadrupole_coupling_size_MHz": 5.94, "highest_NQR_line_MHz": 3.32}, "Ni2": {"Vzz_1e21_V_per_m2": 2.01, "asymmetry": 0.18, "isotope": "61Ni", "quadrupole_coupling_size_MHz": 7.87, "highest_NQR_line_MHz": 3.95}, "Hg": {"Vzz_1e21_V_per_m2": -16.6, "asymmetry": 0.91, "Vzz_axis": "along c", "isotope": "201Hg", "quadrupole_coupling_size_MHz": 156, "highest_NQR_line_MHz": 87.9}}}, "ground_state": {"method": "r²SCAN", "program": "our DFT code", "energy_above_hull_meV_per_atom": 0, "magnetic_order": "antiferromagnetic", "kind_of_order_is_decided_in_this_method": false}, "notes_on_the_results": {"notes": ["The gradient at Ni1 and Ni2 is less sure than the known error says. In our repeats of gradients over 0.3 × 10²¹ V/m² that passed our other checks, our DFT code's and VASP's sizes differed by over a quarter at 17 of 48 sites of Ni, against 4% of the sites of most other elements.", "At Gd, Ni1 and Ni2, a coarser mesh of k-points may change the gradient by up to a quarter, or by 0.04 × 10²¹ V/m² where it is small.", "Where the asymmetry is near 1, Vzz's sign and axis say little.", "The remaining notes are on the crystal's structure and ground state.", "The magnetic order is undecided, since the lowest states are too close to rank with confidence."]}, "run_times": {"this_property": ["Our DFT code, r²SCAN single point with electric field gradients, 2 runs (16 atoms, 704 k-points, spin-polarised): 54 s to 2.8 min each on 16 vCPUs (Intel Xeon).", "Our DFT code, r²SCAN search for the lowest filling of the orbitals with electric field gradients (16 atoms, 704 k-points, spin-polarised): 3.8 min on 16 vCPUs (Intel Xeon).", "Our DFT code, r²SCAN single point with electric field gradients on a coarser k-mesh as a check (16 atoms, 330 k-points, spin-polarised): 1.8 min on 16 vCPUs (Intel Xeon).", "Together these used 2.5 vCPU-hours."]}}